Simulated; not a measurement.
{"formula": "ZrTiZnN", "space_group": "Cmcm", "property": "orbital make-up of the electronic states", "method": {"name": "r²SCAN, with Löwdin's projections of the states", "program": "our DFT code", "known_error": "In our tests on 61 crystals, our DFT code and VASP agreed within 0.05 eV on a centre and 1 point on a share nine times in ten, but another choice of orbitals often changes a share by 10 to 60% of itself, and typically moves a centre by 0.1 eV, or by 0.3 for an early metal's d and 0.7 for a metal's p."}, "notes": ["Our DFT code projects the states on free atoms' orbitals, made orthogonal by Löwdin's method, and our own script averages over energy, so counts and shares are approximate.", "A shell's centre is the mean energy of the middle 80% of its filled states, over all its element's atoms, and its marks are the means around their 10% and 90% points. Its count includes its share of the bonds, so a formally empty shell has one too.", "What a shell has below the lowest energy that is counted, as in the 2s bands of N, O and F, is left out, so its count can be short.", "In our tests against measurement (in arXiv:1505.05245 and arXiv:2007.11150), r²SCAN put the d states of Zn and Cd 1.6 to 3.2 eV too high.", "Energies are from the Fermi level, and states are counted down to −12 eV, or −17 for Zn 3d. A shell may have gaps between its marks, so its centre is a mean and needn't be a level. Weight in a distant band can pull a mark far out, and the centre too.", "Densities of states are of both spins, and are converged to about 5%, except beside narrow peaks and in dips. Those at the Fermi level are averaged over about 0.1 eV, so beside a steep edge they take in its tail.", "The rest of the states lies in shells that aren't named, such as most elements' outer s, or in no orbital, as between the atoms. Most metals' empty p shells aren't projected on, so their neighbours' counts and shares take in part of that weight."], "structure": {"cell": {"a": 3.179, "b": 16.807, "c": 4.174}, "sites": [["Zr", "4c", 0, 0.1089, 0.25], ["Ti", "4c", 0, 0.2855, 0.25], ["Zn", "4c", 0, 0.4596, 0.25], ["N", "4c", 0, 0.7035, 0.25]], "relaxed_in": "r²SCAN", "starting_structure": "a calculated one, made by putting other elements into a structure from the Materials Project or the Crystallography Open Database and relaxing it with the learned potential PET-OMat"}, "values": {"filled_shells": {"Zr 4d": {"electrons_per_atom": 3.2, "centre_eV": -2.35, "lower_mark_eV": -6.1, "upper_mark_eV": -0.4}, "Ti 3d": {"electrons_per_atom": 2.7, "centre_eV": -2.74, "lower_mark_eV": -6.0, "upper_mark_eV": -0.4}, "Zn 3d": {"electrons_per_atom": 9.9, "centre_eV": -7.3, "lower_mark_eV": -7.8, "upper_mark_eV": -6.9}, "N 2p": {"electrons_per_atom": 4.1, "centre_eV": -5.4, "lower_mark_eV": -6.6, "upper_mark_eV": -4.3}}, "states_at_the_fermi_level_per_eV_per_atom": 0.5, "mean_states_per_eV_per_atom_in_ranges_from_the_fermi_level": {"−1.5 to 0 eV": 0.52, "−0.3 to 0 eV": 0.46, "0 to 0.3 eV": 0.49, "0 to 1.5 eV": 0.5}, "shares_at_the_fermi_level_percent": {"Zr 4d": 47, "Ti 3d": 38, "N 2p": 3, "Zn 3d": 1, "the rest": 11}, "states_at_the_fermi_level_per_eV_per_atom_of_its_element": {"Zr 4d": 0.94, "Ti 3d": 0.77, "Zn 3d": 0.023, "N 2p": 0.055}}, "ground_state": {"method": "r²SCAN", "program": "our DFT code", "energy_above_hull_meV_per_atom": 0, "magnetic_order": "none"}, "notes_on_the_results": {"notes": ["Within 1.5 eV of the Fermi level the density of states, per eV and atom and averaged over about 0.1 eV, is highest (0.83) at the upper end of that range. Within 1.5 eV of the Fermi level it is lowest (0.34) at +0.55 eV."]}, "run_times": {"this_property": ["Our DFT code, r²SCAN single point with density of states (8 atoms, 1,089 k-points, 7,056-point k-mesh for the density of states): 36 s on 16 vCPUs (AMD EPYC)."]}}